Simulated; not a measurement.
{"material": "ZnO with Mg on 8.33% of the cation sites, stress-free", "series": ["ZnO with n Mg on cation sites, in a cell of 48 formula units, stress-free: the number n changes", "Wurtzites with 4 Mg on cation sites, in a cell of 48 formula units, stress-free: the host changes", "ZnO with 4 X on cation sites, in a cell of 48 formula units, stress-free: the element X changes"], "method": "Plane-wave PAW DFT in our DFT code, with static nuclei, in a neutral periodic cell of 48 formula units, Zn44Mg4O48. Structures were searched with the learned potential PET-MAD, which also proposed the steps, and relaxed on r²SCAN+rVV10's forces at the k-point (¼, ¼, ¼). Values in r²SCAN, PBEsol and LDA are each relaxed again in that functional, on its own lattice, and HSE06's are single points on the r²SCAN+rVV10 structures. Energies, gaps and charges are taken on four k-points that include Γ, after a search for lower electronic states, which also tries spin in the main method, and in the others if the gap is narrow. A gap is between the last filled and the first empty level there, a defect's included. The smooth cutoff is centred at 570 eV, or 510 eV in HSE06. The cell's size and c/a are free, and it keeps its hexagonal shape. The cations are in one fixed quasi-random arrangement. Coordinations are Hoppe's effective ones, with their weighted bond lengths. The dopants' and vacancies' sites aren't searched again in the reversed state, so it can differ in energy. Uniform reversal is a climbing elastic band on which the columns of atoms along c are held in step. The atoms are otherwise free. A barrier is its top over the starting state. That top wasn't tested for a second unstable direction, so a lower way may lie beside it. The polarisation is half the charge that a reversal moves along c, by Berry phases. Those phases, and the images' and the reversed state's energies, are at (¼, ¼, ¼). The steepest slope is the field along c at which the band's own path would run downhill throughout. Nothing is relaxed in a field, so it only estimates the intrinsic coercive field. Real films switch by nuclei and moving walls, at lower fields. The free path holds no atoms, and its barrier depends on the cell's size. It was searched with PET-MAD, on which its way between the saddles rests. The other methods have only the saddle that is highest in the main one.", "known_errors": ["The checks against measurements give mean differences, for r²SCAN+rVV10 unless another method is named. Our marks were set beforehand. A value's is in brackets, and changes between compositions or stresses have to be within 50% of their size, with 80% going the right way.", "The polarisation, against the remanent one of AlScN, AlBN, AlYN, AlGdN, GaScN and ZnMgO films: 7% off on 15 values (mark 10%); the changes are 37% off; 6 of 6 go the right way. This met our marks.", "The steepest slope of a uniform reversal's energy against its polarisation, in stress-free cells, against alloy films' coercive fields: 4.0 times as large on 9 values (mark 50%). This missed our marks. In clamped AlScN it's 6 times. Films switch by nuclei and moving walls.", "That slope's relative changes, against those of coercive fields: the changes are 39% off; 12 of 14 go the right way. This met our marks.", "Barriers have no measured values. Other dopants weren't checked, nor the effects of vacancies.", "VASP's r²SCAN+rVV10 differs by 1% on 6 barriers (of 228 meV per formula unit on average).", "In undoped crystals, on 24 barriers (of 409 meV per formula unit on average), the differences from the RPA are 3% for r²SCAN+rVV10, 4% for r²SCAN, 8% for PBEsol, 4% for LDA and 2% for HSE06.", "The free path is searched twice, the second time harder, and the lower sound one is kept. ", "Our DFT code warns that the Berry phases' mesh is coarse, but 2×2×4 k-points changed 7 polarisations by 0.2% at most.", "Another quasi-random arrangement of the dopants changed 12 uniform barriers by 4% on average, and 19 meV per formula unit at most."], "starting_state": {"r²SCAN+rVV10": {"a_A": 3.228, "c_A": 5.189, "c_over_a": 1.607, "mean_u": 0.3803, "least_and_most_buckling_of_a_column_A": [0.62, 0.63], "volume_per_cation_site_A3": 23.41, "by_element": {"Zn": {"coordination": 4.0, "bond_A": 1.968, "bader_charge_e": 1.29}, "Mg": {"coordination": 4.0, "bond_A": 1.958, "bader_charge_e": 1.74}, "O": {"coordination": 4.0, "bond_A": 1.967, "bader_charge_e": -1.32}}}, "gap_eV": {"r²SCAN+rVV10": 1.42, "HSE06": 2.76}}, "uniform_reversal": {"by the layered hexagonal structure": {"motion": "Each buckled layer flattens, and buckles the other way.", "barrier_meV_per_formula_unit": {"r²SCAN+rVV10": 92.0, "r²SCAN": 103.2, "PBEsol": 105.7, "LDA": 106.6, "HSE06": 116.0}, "polarisation_uC_per_cm2": {"r²SCAN+rVV10": 84.8, "r²SCAN": 84.3, "PBEsol": 85.0, "LDA": 87.6}, "steepest_slope_as_a_field_there_and_back_MV_per_cm": {"r²SCAN+rVV10": [16.4, 16.3], "r²SCAN": [17.6, 17.5], "PBEsol": [18.0, 17.3], "LDA": [18.4, 18.3]}, "reversed_state's_energy_meV_per_formula_unit": {"r²SCAN+rVV10": 0.0, "r²SCAN": 0.0, "PBEsol": 0.0, "LDA": 0.0}, "r²SCAN+rVV10": {"anions'_mean_travel_against_the_cations_A": 1.242, "effective_charge_of_an_anion_over_that_travel_e": -2.0, "images": {"charge_switched_uC_per_cm2": [0.0, 6.6, 14.4, 24.4, 37.2, 56.2, 80.4, 110.5, 130.4, 144.8, 155.1, 163.1, 169.6], "energy_meV_per_formula_unit": [0.0, 6.9, 24.4, 47.6, 70.8, 88.6, 92.4, 89.8, 73.4, 48.4, 24.6, 7.0, 0.0], "largest_force_left_eV_per_A": 0.03}}, "top": {"r²SCAN+rVV10": {"a_A": 3.417, "c_A": 4.423, "c_over_a": 1.294, "mean_u": 0.4947, "least_and_most_buckling_of_a_column_A": [0.02, 0.02], "volume_per_cation_site_A3": 22.36, "by_element": {"Zn": {"coordination": 4.4, "bond_A": 2.025, "bader_charge_e": 1.31}, "Mg": {"coordination": 4.8, "bond_A": 2.026, "bader_charge_e": 1.74}, "O": {"coordination": 4.5, "bond_A": 2.025, "bader_charge_e": -1.34}}}, "gap_eV": {"r²SCAN+rVV10": 1.54, "HSE06": 2.84}}}}, "lowest_free_path_found": {"search": "PET-MAD relaxed 10 paths, towards 1 reversed state. The one that was kept, by its r²SCAN+rVV10 top, began as the route by the layered hexagonal structure, taken by single columns. It has 18 high summits in PET-MAD, of which r²SCAN+rVV10 refined 2.", "barrier_meV_per_formula_unit": {"r²SCAN+rVV10": 63.4, "r²SCAN": 58.3, "PBEsol": 56.4, "LDA": 63.7, "HSE06": 51.9}, "r²SCAN+rVV10": {"barrier_eV_per_cell": 3.04, "barrier_over_the_lowest_uniform_one": 0.69, "columns_at_the_top": {"under a fifth of the way": 15, "on their way": 1, "over four fifths of the way": 8}}, "top": {"r²SCAN+rVV10": {"a_A": 3.252, "c_A": 5.221, "c_over_a": 1.605, "mean_u": 0.4623, "least_and_most_buckling_of_a_column_A": [-0.64, 0.64], "volume_per_cation_site_A3": 23.91, "by_element": {"Zn": {"coordination": 3.9, "bond_A": 1.964, "bader_charge_e": 1.29}, "Mg": {"coordination": 4.0, "bond_A": 1.954, "bader_charge_e": 1.74}, "O": {"coordination": 3.9, "bond_A": 1.963, "bader_charge_e": -1.33}}}, "gap_eV": {"r²SCAN+rVV10": 1.41, "HSE06": 2.77}}}, "changes": {"from": "ZnO, stress-free", "the barrier to uniform reversal by the layered hexagonal structure, in meV per formula unit": {"r²SCAN+rVV10": -15.6, "r²SCAN": -15.6, "PBEsol": -16.0, "LDA": -17.8, "HSE06": -15.2, "methods_agree_on_the_sign": "yes"}, "the barrier on the lowest free path found, in meV per formula unit": {"r²SCAN+rVV10": -3.5, "r²SCAN": -3.6, "PBEsol": -3.4, "LDA": -3.5, "HSE06": -3.8, "methods_agree_on_the_sign": "yes"}, "the polarisation that reverses by the layered hexagonal structure, in μC/cm²": {"r²SCAN+rVV10": -0.6, "r²SCAN": -0.6, "PBEsol": -0.6, "LDA": -0.7, "methods_agree_on_the_sign": "yes"}}, "r²SCAN+rVV10_structure_at_the_top_by_the_layered_hexagonal_structure": {"cell_A": [[10.252, 0.0, 0.0], [0.0, 11.838, 0.0], [0.0, 0.0, 8.845]], "fractional_positions": {"Zn": "0.0002 0.0003 0.9711; 0.1668 0.2502 0.9710; 0.0001 0.1668 0.2215; 0.1662 0.4169 0.2217; 0.0000 0.9997 0.4717; 0.1667 0.2508 0.4718; 0.0000 0.1671 0.7213; 0.1671 0.4175 0.7211; 0.0000 0.5001 0.9715; 0.1667 0.7501 0.9709; 0.0000 0.6671 0.2216; 0.1662 0.9166 0.2218; 0.9998 0.4994 0.4714; 0.1665 0.7508 0.4718; 0.0000 0.6665 0.7212; 0.1667 0.9170 0.7210; 0.3333 0.0002 0.9725; 0.4999 0.2499 0.9706; 0.3331 0.1675 0.2220; 0.5010 0.4161 0.2230; 0.5000 0.2501 0.4723; 0.3338 0.1665 0.7209; 0.3336 0.5001 0.9723; 0.4996 0.7501 0.9716; 0.3335 0.6678 0.2221; 0.4999 0.9161 0.2220; 0.5002 0.7504 0.4713; 0.3329 0.6662 0.7207; 0.4998 0.9164 0.7207; 0.6666 0.9997 0.9713; 0.8332 0.2496 0.9714; 0.6666 0.1662 0.2213; 0.8327 0.4161 0.2213; 0.6667 0.9991 0.4714; 0.8331 0.2495 0.4715; 0.6661 0.1660 0.7216; 0.8333 0.4169 0.7216; 0.6666 0.4995 0.9713; 0.8339 0.7501 0.9720; 0.8340 0.9163 0.2213; 0.6669 0.4997 0.4717; 0.8333 0.7496 0.4707; 0.6673 0.6663 0.7226; 0.8335 0.9165 0.7214", "Mg": "0.3333 0.0004 0.4703; 0.5002 0.4167 0.7200; 0.3328 0.5007 0.4705; 0.6666 0.6664 0.2201", "O": "0.9999 0.0004 0.2177; 0.1664 0.2503 0.2171; 0.0004 0.1665 0.4693; 0.1659 0.4168 0.4675; 0.0001 0.0002 0.7197; 0.1671 0.2506 0.7204; 0.9999 0.1670 0.9681; 0.1680 0.4176 0.9701; 0.9993 0.5004 0.2178; 0.1665 0.7500 0.2172; 0.0004 0.6663 0.4699; 0.1660 0.9167 0.4683; 0.0001 0.4997 0.7197; 0.1667 0.7505 0.7203; 0.0000 0.6668 0.9676; 0.1679 0.9174 0.9692; 0.3335 0.0003 0.2269; 0.5001 0.2509 0.2173; 0.3332 0.1678 0.4681; 0.5004 0.4166 0.4772; 0.3332 0.0000 0.7106; 0.5002 0.2494 0.7202; 0.3333 0.1655 0.9695; 0.4987 0.4172 0.9605; 0.3350 0.4998 0.2270; 0.4997 0.7503 0.2171; 0.3332 0.6681 0.4687; 0.5005 0.9164 0.4697; 0.3331 0.5002 0.7104; 0.5012 0.7489 0.7205; 0.3332 0.6655 0.9688; 0.4985 0.9172 0.9677; 0.6667 0.9993 0.2178; 0.8334 0.2496 0.2193; 0.6661 0.1660 0.4677; 0.8332 0.4164 0.4687; 0.6668 0.9996 0.7196; 0.8326 0.2500 0.7182; 0.6667 0.1665 0.9698; 0.8333 0.4162 0.9688; 0.6657 0.4988 0.2179; 0.8339 0.7501 0.2192; 0.6663 0.6663 0.4604; 0.8335 0.9165 0.4694; 0.6673 0.5012 0.7198; 0.8324 0.7495 0.7182; 0.6670 0.6666 0.9770; 0.8335 0.9165 0.9680"}}, "run_times": ["one route's r²SCAN+rVV10 relaxations and elastic bands in our DFT code, with starts and steps from PET-MAD (96 atoms): 671 s on 4 vCPUs (AMD EPYC).", "a search for paths with PET-MAD, and its r²SCAN+rVV10 saddles in our DFT code (96 atoms): 1,730 s on 8 vCPUs (AMD EPYC).", "a search for paths with PET-MAD, and its r²SCAN+rVV10 saddles in our DFT code (96 atoms): 3,139 s on 16 vCPUs (AMD EPYC).", "r²SCAN+rVV10 single points in our DFT code, with a search for lower electronic states and Bader charges (96 atoms): 273 s on 16 vCPUs (AMD EPYC).", "the phases, bands and saddle relaxed again in r²SCAN, in our DFT code, with steps from PET-MAD (96 atoms): 396 s on 8 vCPUs (AMD EPYC).", "r²SCAN single points in our DFT code, with a search for lower electronic states (96 atoms): 71 s on 16 vCPUs (AMD EPYC).", "the phases, bands and saddle relaxed again in PBEsol, in our DFT code, with steps from PET-MAD (96 atoms): 330 s on 8 vCPUs (AMD EPYC).", "PBEsol single points in our DFT code, with a search for lower electronic states (96 atoms): 68 s on 16 vCPUs (AMD EPYC).", "the phases, bands and saddle relaxed again in LDA, in our DFT code, with steps from PET-MAD (96 atoms): 551 s on 8 vCPUs (AMD EPYC).", "LDA single points in our DFT code, with a search for lower electronic states (96 atoms): 48 s on 16 vCPUs (AMD EPYC).", "HSE06 single points in our DFT code, with a search for lower electronic states (96 atoms): 82 s on one H100.", "r²SCAN+rVV10 single points in our DFT code, with a search for lower electronic states and Berry phases (96 atoms): 156 s on 8 vCPUs (AMD EPYC).", "r²SCAN single points in our DFT code, with a search for lower electronic states and Berry phases (96 atoms): 98 s on 16 vCPUs (AMD EPYC).", "PBEsol single points in our DFT code, with a search for lower electronic states and Berry phases (96 atoms): 109 s on 16 vCPUs (Intel Xeon).", "LDA single points in our DFT code, with a search for lower electronic states and Berry phases (96 atoms): 93 s on 16 vCPUs (AMD EPYC)."]}